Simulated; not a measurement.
{"material": "amorphous As₁₅Se₆₁Te₂₄", "family": "infrared chalcogenide glasses", "design": {"base": "Se", "second": "Te", "second_percent": 24, "third": "As", "third_percent": 15, "fourth": null, "fourth_percent": 0}, "nominal_atomic_percent": {"As": 15.0, "Se": 61.0, "Te": 24.0}, "method": "One cell of this glass. A learned potential (a NEP) made a melt of about 100 atoms at 1400 K. The DFT code then cooled it on r²SCAN+rVV10's own forces, from 1200 to 300 K at 14 K/ps under 0.3 GPa, at Γ, with large-core PAW datasets, a cutoff of 300 eV, a smearing of 0.15 eV, steps of 10 fs and a loose convergence of the electrons. It then relaxed the atoms and the volume at 0 K, with its usual datasets. One cell's values scatter about the glass's. The load was chosen to bring six trial glasses near their measured densities when a learned potential cooled them. So fast a quench leaves more disorder than a real glass has, and the composition may really crystallise or unmix. The DFT code calculated the cells in r²SCAN+rVV10 at Γ, without spin. A cell counts as relaxed if no force is over 0.15 eV/Å. A learned potential proposes how the ions follow a strain or a field, and directions in which it slides are pinned. That can leave one cell's modulus a fifth too high. The moduli are Voigt's averages, an upper bound. Neighbours are counted within 0.4 Å of the sum of their covalent radii but not across four-membered rings, and their means are over the atoms. The mean bond length averages each kind of bond's median. The formation energy is from the elements' crystals, in the same build and at the same cutoff but on their own k-meshes, with no correction. The electrons' responses are plain r²SCAN's. ε∞ and the Born charges are by perturbation theory, on a shifted 2×2×2 mesh. The spectrum is the DFT code's, of independent electrons on a 2×2×2 mesh, with the empty bands raised by HSE06's shift. Tauc's line is fitted where α is 100,000 to 400,000 per cm. The index is at 1550 nm, from that spectrum alone. The index leaves out the defects' absorption, below the Tauc gap or under 0.25 eV in r²SCAN. From that cut up to the foot of the range of Tauc's fit, or to 0.2 eV above the cut if that is higher, ε₂ is capped by a curve of Tauc's form, (1 − cut/E)², which is scaled to meet the spectrum there, so that ε₂ falls to zero with no step. That shape is a choice. The cut, and the share of ε₂ that the cap keeps, are the whole glass's. A nearly gapless cell's index can be a fifth from the others'. In plain r²SCAN this cell's gap is 1.09 eV at Γ, but 0.93 eV on the spectrum's mesh, so a gap at Γ overstates its band gap.", "check_against_measurements": "None of these values has been checked against measurements.", "atoms_in_the_cell": {"As": 16, "Se": 63, "Te": 25}, "density_g_per_cm3": 4.67, "youngs_modulus_gpa": null, "mean_coordination": 2.173, "mean_bond_length_angstrom": 2.48, "formation_energy_ev_per_atom": 0.04, "static_dielectric_constant": 12.184, "refractive_index": 3.02, "tauc_gap_ev": null, "bulk_modulus_gpa": null, "shear_modulus_gpa": null, "electronic_dielectric_constant": 9.132, "hse06_gap_between_levels_at_gamma_ev": 1.478, "failures": [], "structure_relaxed_by_dft": {"cubic_cell_side_angstrom": 14.932, "positions_angstrom": {"As": [[4.307, 13.317, 14.065], [7.467, 12.044, 9.437], [7.536, 4.59, 5.153], [0.965, 0.461, 8.57], [2.982, 13.066, 2.474], [12.872, 0.77, 10.125], [7.569, 3.598, 10.598], [0.226, 12.066, 4.84], [1.734, 4.011, 0.181], [13.637, 2.175, 1.151], [2.078, 7.175, 8.894], [6.952, 12.748, 1.074], [0.111, 4.926, 11.148], [11.517, 2.632, 11.065], [4.464, 3.098, 12.546], [5.625, 0.043, 9.536]], "Se": [[10.781, 10.371, 8.318], [13.438, 0.978, 3.314], [13.673, 10.392, 3.912], [14.225, 7.047, 1.266], [0.879, 2.597, 11.353], [1.422, 12.899, 11.752], [2.822, 6.787, 6.631], [13.57, 13.033, 7.853], [12.906, 7.549, 12.514], [3.178, 6.943, 0.236], [5.59, 4.25, 3.698], [1.018, 1.721, 0.614], [11.407, 8.684, 9.819], [14.095, 6.162, 14.002], [8.164, 2.355, 5.951], [2.34, 2.199, 9.588], [10.647, 4.004, 7.724], [10.885, 12.495, 9.399], [2.038, 8.93, 0.608], [11.933, 4.561, 9.673], [13.583, 11.027, 11.95], [3.633, 0.5, 2.563], [7.761, 12.975, 13.851], [2.262, 4.814, 2.426], [3.233, 14.382, 12.118], [5.528, 12.835, 10.615], [5.888, 1.321, 13.388], [4.089, 3.55, 14.895], [9.004, 8.279, 14.522], [3.504, 5.607, 9.986], [13.372, 13.522, 5.526], [0.09, 5.727, 8.902], [11.087, 8.77, 0.491], [1.727, 10.918, 8.291], [4.409, 10.956, 13.588], [9.671, 0.929, 13.798], [7.263, 0.131, 1.693], [8.67, 11.358, 2.255], [9.39, 4.215, 2.898], [13.68, 11.477, 14.27], [11.721, 7.571, 6.039], [2.602, 4.469, 6.44], [7.112, 7.616, 2.968], [2.408, 9.379, 2.904], [7.44, 14.177, 8.185], [6.691, 8.542, 7.072], [14.695, 8.977, 11.782], [9.288, 6.88, 12.608], [13.896, 1.742, 8.188], [5.351, 7.614, 14.421], [5.107, 9.35, 8.688], [5.356, 6.543, 4.149], [10.939, 14.895, 0.62], [10.529, 1.047, 9.576], [2.212, 12.824, 0.202], [6.393, 5.192, 7.335], [6.298, 4.675, 12.301], [0.749, 3.27, 3.439], [9.231, 12.458, 11.073], [2.179, 6.005, 11.891], [5.77, 0.28, 3.519], [13.147, 0.203, 14.801], [0.62, 13.341, 2.837]], "Te": [[9.919, 3.467, 13.943], [11.019, 7.936, 3.569], [11.273, 11.334, 0.108], [8.901, 8.112, 10.45], [0.16, 4.435, 5.6], [1.883, 0.786, 6.114], [12.167, 5.821, 2.27], [9.598, 1.555, 3.965], [9.436, 13.914, 5.461], [7.47, 0.989, 11.448], [14.128, 10.581, 8.128], [5.878, 3.085, 8.648], [7.954, 10.553, 6.188], [5.886, 9.197, 1.418], [0.426, 8.527, 4.253], [4.06, 11.935, 6.111], [7.957, 4.104, 0.817], [9.787, 6.309, 7.123], [6.124, 11.516, 4.352], [2.406, 10.762, 10.77], [5.541, 8.3, 10.986], [4.348, 14.654, 6.694], [10.626, 12.579, 3.406], [12.146, 2.453, 4.911], [6.699, 10.45, 12.427]]}}, "notes_on_the_results": {"why_null": "Values of tauc_gap_ev that aren't known to be sound are left out. Values of youngs_modulus_gpa, bulk_modulus_gpa and shear_modulus_gpa that aren't known to be sound are left out."}, "run_times": ["melt and quench on a learned NEP in LAMMPS, and an anneal on PET-MAD-S 1.6, of which only 4 hot melts are used here, 6 runs (96 to 104 atoms): 1,261 to 1,412 s each on 4 vCPUs (AMD EPYC).", "r²SCAN+rVV10 dynamics in the DFT code, for one of a quench's four stages, 16 runs (96 to 104 atoms): 188 to 271 s each on one H100.", "r²SCAN+rVV10 relaxation, 4 runs (96 to 104 atoms): 769 to 1,027 s each on 8 vCPUs (Intel Xeon).", "r²SCAN optical spectrum and HSE06 levels in the DFT code, 4 runs (96 to 104 atoms): 192 to 523 s each on 16 vCPUs (Intel Xeon).", "r²SCAN+rVV10 elastic constants in the DFT code, with the ions' moves proposed by the learned potential PET-MAD-S 1.6, 4 runs (96 to 104 atoms): 323 to 612 s each on 16 vCPUs (AMD EPYC, Intel Xeon).", "r²SCAN response to a field in the DFT code, 4 runs (96 to 104 atoms): 22 to 26 s each on one H100.", "r²SCAN+rVV10 force constants in the DFT code, along moves proposed by the learned potential PET-MAD-S 1.6, 4 runs (96 to 104 atoms): 158 to 391 s each on 16 vCPUs (AMD EPYC, Intel Xeon)."]}